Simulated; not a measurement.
{"formula": "Na3CrNp2N6", "space_group": "C2/m", "property": "band gap", "method": {"name": "HSE06, without phonons or spin–orbit coupling", "program": "dft", "known_error": "We have no test on such magnets, and in our tests on four magnetic dioxides of actinides HSE06 missed the measured gap by 0.3 eV on average."}, "notes": ["The least direct gap is taken within one spin.", "HSE06's band edges were sought on its k-mesh, at points where the ground state's bands lie at or near their edges, and where its own levels pointed to a narrower gap. So a place that symmetry doesn't fix is usually taken from those bands, and is only rough.", "HSE06 can open a false gap in a magnetic chalcogenide, pnictide or intermetallic compound of V, Cr, Fe, Co or Ni that is really a metal, or make a real gap far too wide: in one of our tests three times the measured one.", "Spin–orbit coupling, which is left out, splits a partly filled f shell, and may change this gap markedly.", "Coordinates of k are in the reciprocal axes of the conventional cell.", "The remaining notes are on the crystal's structure and ground state.", "A partly filled 5f shell has several states in r²SCAN, and a calculation can end in one that is up to 0.1 eV per atom above the lowest, with another gap and another ranking of the magnetic orders.", "The ground state's moments on neptunium are the spins alone, without the orbital moments that spin–orbit coupling brings. The real moments on neptunium, and their order, may be quite different, or they may vanish.", "r²SCAN puts the filled 5f levels of neptunium too high and the empty ones too low, so the real gap may be much wider than r²SCAN's.", "r²SCAN can choose the wrong magnetic order, or give one to a crystal that really has none."], "caution": "The crystal's structure or ground state is in some doubt; see the notes after the results.", "values": {"band_gap_eV": 1.53, "gap_type": "indirect", "valence_top_at": "near k = (0.68, 0, −0.46)", "conduction_bottom_at": "zone-boundary point k = (0, 0, 0.5)", "least_direct_gap_eV": 1.84, "least_direct_gap_at": "zone-boundary point k = (0, 0, 0.5)", "band_gap_with_spin_orbit_eV": null}, "structure": {"cell": {"a": 5.678, "b": 9.885, "c": 5.894, "beta": 108.32}, "sites": [["Na", "2a", 0, 0, 0], ["Na", "4g", 0, 0.3418, 0], ["Cr", "2d", 0, 0.5, 0.5], ["Np", "4h", 0, 0.1665, 0.5], ["N", "4i", 0.2298, 0, 0.6876], ["N", "8j", 0.2293, 0.3341, 0.6875]], "relaxed_in": "r²SCAN", "starting_structure": "a calculated one from the Alexandria database"}, "ground_state": {"method": "r²SCAN", "program": "dft", "energy_above_hull_meV_per_atom": 40, "band_gap_eV": 0.87, "band_gap_with_spin_orbit_eV": 0.97, "magnetic_order": "ferromagnetic", "kind_of_order_is_decided_in_this_method": false}, "notes_on_the_results": {"notes": ["Both edges belong to the majority spin.", "HSE06 with spin–orbit coupling isn't set up here for magnets. The change that the coupling makes in r²SCAN would leave a gap of 1.63 eV, but what it does to this partly filled shell there needn't hold in HSE06.", "The remaining notes are on the crystal's structure and ground state.", "The magnetic order is undecided, since the lowest states are too close to rank with confidence.", "The gap depends on the order: in r²SCAN and on the same k-points, another state, with opposed spins and no net moment, has a gap that is 0.09 eV wider."]}, "run_times": {"this_property": ["HSE06 single point with band energies, 2 runs (12 atoms, 45 k-points, bands at 8 k-points, spin-polarised): 3.2 to 4.5 min each on 16 vCPUs (Intel Xeon).", "PBEsol+U single point, 8 runs (12 atoms, 3×3×3 k-mesh, spin-polarised): 12 to 28 s each on 4 vCPUs (Intel Xeon), summing to 2.8 min.", "PBEsol+U search for the lowest filling of the orbitals (12 atoms, 3×3×3 k-mesh, spin-polarised, light settings): 48 s on 4 vCPUs (Intel Xeon).", "Together these used 2.3 vCPU-hours."]}}